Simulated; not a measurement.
{"formula": "Sc4SbAsTe2", "space_group": "P2/m", "property": "plasma frequency and Fermi velocity", "method": {"name": "r²SCAN", "program": "The DFT code and BoltzTraP2 26.3.1", "known_error": "In our tests on 28 metals, its plasma frequencies missed the measured ones by 13% in the median and were mostly too high, most of all in the magnets Fe and FeSn, at 1.7 and 2.6 times the measured."}, "notes": ["BoltzTraP2 interpolated the bands from 2194 irreducible k-points. The sums over the Fermi surface are at 300 K, without spin–orbit coupling. The plasma frequency is Drude's, unscreened. All electrons are taken to have one mean free path λ, which isn't calculated. Correlations that make electrons heavier are left out."], "values": {"plasma_frequency_eV": 3.4, "rms_fermi_velocity_1e5_m_per_s": 4.55, "resistivity_times_mean_free_path_1e-16_ohm_m2": 20.3, "lowest_plasma_frequency_eV": 2.89, "highest_plasma_frequency_eV": 3.78, "resistivity_times_mean_free_path_along_best_axis_1e-16_ohm_m2": 16.7, "resistivity_times_mean_free_path_along_worst_axis_1e-16_ohm_m2": 27.7}, "structure": {"cell": {"a": 7.087, "b": 4.067, "c": 7.134, "beta": 109.21}, "sites": [["Sc", "2m", 0.2734, 0, 0.7801], ["Sc", "2n", 0.2577, 0.5, 0.2278], ["Sb", "1a", 0, 0, 0], ["As", "1e", 0.5, 0.5, 0], ["Te", "1f", 0, 0.5, 0.5], ["Te", "1g", 0.5, 0, 0.5]], "relaxed_in": "r²SCAN", "starting_structure": "a calculated one from the Alexandria database"}, "ground_state": {"method": "r²SCAN", "program": "dft", "energy_above_hull_meV_per_atom": 48, "magnetic_order": "none"}, "notes_on_the_results": {"notes": ["The plasma frequency is 3.78 eV along b, 3.47 at 7° from a and 2.89 at 7° from the normal to the ab plane, with a root mean square of 3.40. On their own k-mesh, these sums have 0.52 states per eV and atom at the Fermi level.", "The resistivity times λ is 16.7 × 10⁻¹⁶ Ω m² along b, 19.3 at 6° from a and 27.7 at 6° from the normal to the ab plane, with a harmonic mean of 20.3."]}, "run_times": {"this_property": ["r²SCAN single point with band energies, 7 runs (8 atoms, 240 k-points): from 9 s (bands at 320 k-points) to 37 s (bands at 2,194 k-points) on 16 vCPUs (AMD EPYC), summing to 2.0 min.", "BoltzTraP2, band interpolation and Boltzmann transport, 4 runs (8 atoms, 4 bands): from 2 s (113 irreducible k-points) to 28 s (2,194 irreducible k-points) on 4 vCPUs (AMD EPYC), summing to 35 s.", "Together these used 34 vCPU-minutes."]}}